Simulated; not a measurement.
{"formula": "La3IrIn3Si2", "space_group": "P-62m", "property": "relaxed structure and formation energy", "method": {"name": "r²SCAN", "program": "dft", "known_error": "On alloys and other crystals with few anions or none in our tests, it missed measured formation enthalpies by 0.05 eV per atom and volumes by 1.5% on average. Its competing phases and elements may have used any of our builds. Put on one zero, their energies agreed within 0.13 meV per atom in nine of ten, but about one magnetic run in fifty ended in another state."}, "notes": ["A learned potential took the relaxation's first steps, and DFT finished it. No distortion of lower symmetry was looked for, except any that an order of spins or orbitals brings, so the crystal may be unstable against one.", "The values with spin–orbit coupling rest on a further run, with no atom moved. All the others leave it out.", "The hull is built from a list of measured and predicted phases of these elements, in the same method. Most of those were relaxed by a learned potential and then loosely by DFT, which in a few left the potential's cell as it was.", "In our tests the cohesive energies of 22 transition metals missed by 0.4 eV per atom on average, and a compound carries its elements' errors in proportion.", "The states at the Fermi level are averaged over about 0.1 eV.", "The formation energy is relative to double hcp La, fcc Ir, tetragonal In and diamond Si.", "Our list of phases has no other structure of this formula, so none was compared."], "structure": {"cell": {"a": 7.477, "c": 4.499}, "sites": [["La", "3f", 0.4058, 0, 0], ["Ir", "1a", 0, 0, 0], ["In", "3g", 0.7618, 0, 0.5], ["Si", "2d", "1/3", "2/3", 0.5]], "relaxed_in": "r²SCAN", "before_relaxation": {"source": "a guess, made by putting other elements into a known structure and scaling its cell", "space_group": "P-62m", "cell": {"a": 7.462, "c": 4.553}, "sites": [["La", "3f", 0.4171, 0, 0], ["Ir", "1a", 0, 0, 0], ["In", "3g", 0.7678, 0, 0.5], ["Si", "2d", "1/3", "2/3", 0.5]]}}, "values": {"formation_energy_eV_per_atom": -0.756, "energy_above_hull_meV_per_atom": 93, "cohesive_energy_eV_per_atom": 4.7, "band_gap_eV": 0.0, "states_at_fermi_level_per_eV_per_atom": 0.27, "unenhanced_sommerfeld_coefficient_mJ_per_K2_per_mol_of_atoms": 0.63, "density_g_per_cm3": 7.7, "volume_Å3_per_atom": 24.2, "magnetic_order": "none", "formation_energy_with_spin_orbit_eV_per_atom": -0.758, "band_gap_with_spin_orbit_eV": 0.0, "states_at_fermi_level_with_spin_orbit_per_eV_per_atom": 0.27, "dimensions_of_bonding": 3, "is_polar": false, "nearest_neighbours_Å": {"Ir–In": 2.87, "In–Si": 2.91, "La–Ir": 3.03}, "neighbours": {"La": "1 Ir at 3.03 Å, 4 Si at 3.20 Å, 6 In (4 at 3.47 and 2 at 3.49 Å) and 4 La at 3.93 Å", "Ir": "6 In at 2.87 Å and 3 La at 3.03 Å", "In": "2 Ir at 2.87 Å, 2 Si at 2.91 Å, 2 In at 3.08 Å and 6 La (4 at 3.47 and 2 at 3.49 Å)", "Si": "3 In at 2.91 Å and 6 La at 3.20 Å"}, "lowest_mixture_of_other_formulas": [{"formula": "LaIn2", "space_group": "Imma", "share_of_atoms": 0.5, "formation_energy_eV_per_atom": -0.67, "structure_is_from": "the Materials Project"}, {"formula": "La2IrSi3", "space_group": "P6/mmm", "share_of_atoms": 0.333, "formation_energy_eV_per_atom": -0.992, "structure_is_by_analogy": true}, {"formula": "LaIrSi", "space_group": "P2_13", "share_of_atoms": 0.167, "formation_energy_eV_per_atom": -1.099, "structure_is_from": "the Materials Project"}], "energy_above_that_mixture_meV_per_atom": 93}, "notes_on_the_results": {"notes": ["No lower state came from starting with parallel spins."]}, "run_times": {"relaxation_and_ground_state": ["The learned potential PET-MAD, first guess at the structure, which DFT may not use (9 atoms): 16 s on 4 vCPUs (AMD EPYC).", "r²SCAN single point, 5 runs (9 atoms): from 12 s (200 k-points, light settings) to 24 s (200 k-points, spin-polarised, light settings) on 4 vCPUs (AMD EPYC), summing to 99 s.", "r²SCAN relaxation (9 atoms, 200 k-points, 4 steps): 23 s on 4 vCPUs (AMD EPYC).", "r²SCAN single point with band energies (9 atoms, 243 k-points, bands at 116 k-points): 14 s on 16 vCPUs (AMD EPYC).", "r²SCAN single point with density of states (9 atoms, 112 k-points, 896-point k-mesh for the density of states): 24 s on 4 vCPUs (AMD EPYC).", "r²SCAN+SOC single point with density of states (9 atoms, 112 k-points, 896-point k-mesh for the density of states): 29 s on 16 vCPUs (AMD EPYC).", "Together these used 22 vCPU-minutes."]}}